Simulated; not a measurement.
{"formula": "Rb2CaCd2Te4", "space_group": "C2/m", "property": "refractive index and optical absorption", "method": {"name": "r²SCAN+rVV10 by independent particles, moved to HSE06's gap, without excitons, local fields, phonons or spin–orbit coupling", "program": "dft", "known_error": "In our tests on 54 crystals with direct gaps over 1.2 eV, it missed the refractive index measured below the gap by 3% on average, while Abbe numbers were about a quarter too high, and absorption near the edge was often only half the measured."}, "notes": ["If p, d or f levels of Te form a band edge, spin–orbit coupling mixes them, which can shrink the spread between polarisations.", "The onsets share the error of HSE06's gap. In our tests on 150 semiconductors to which it gave 1 to 4 eV, HSE06 missed the measured gap by 0.3 eV on average, and was up to about 1 eV too narrow in ionic ones.", "The remaining notes are on the crystal's structure and ground state.", "The gap in r²SCAN+rVV10 is typically 20 to 30% too narrow, by our tests.", "With spin–orbit coupling a gap in r²SCAN+rVV10 is usually too narrow, so it needn't be nearer the real one than the gap without."], "caution": "Some of these results are doubtful; see the notes after them.", "structure": {"cell": {"a": 17.142, "b": 4.57, "c": 8.655, "beta": 109.02}, "sites": [["Rb", "4i", 0.1243, 0, 0.5552], ["Ca", "2a", 0, 0, 0], ["Cd", "4i", 0.3297, 0, 0.0218], ["Te", "4i", 0.2055, 0, 0.1922], ["Te", "4i", 0.4873, 0, 0.2437]], "relaxed_in": "r²SCAN+rVV10", "starting_structure": "a calculated one from the Alexandria database"}, "values": {"refractive_index_at_long_wavelengths": 2.4, "electronic_permittivity": 5.74, "refractive_index_at_589_nm": 2.63, "refractive_index_at_589_nm_by_polarisation": {"nearly perpendicular to the ab plane": 2.57, "along b": 2.63, "at 6° from a": 2.68}, "birefringence_at_long_wavelengths": 0.077, "birefringence_at_589_nm": 0.11, "abbe_number": null, "onset_of_direct_absorption_at_1_per_μm_eV": 2.36, "onset_above_band_gap_eV": 0.17, "onset_of_direct_absorption_at_10_per_μm_eV": 3.43, "direct_absorption_at_589_nm_per_μm": 0, "efficiency_of_an_ideal_solar_cell_0.5_μm_thick_by_direct_absorption_percent": 15.3}, "ground_state": {"method": "r²SCAN+rVV10", "program": "dft", "energy_above_hull_meV_per_atom": 0, "magnetic_order": "none"}, "notes_on_the_results": {"notes": ["Every transition is moved up by 0.38 eV, which makes the least direct gap 2.19 eV, as in HSE06. That is also its band gap.", "The transition across r²SCAN+rVV10's least direct gap, at Γ, is allowed: its Kane energy 2|p|²/m is 1.66 eV, as a mean over polarisations.", "Some polarisation reaches 1 per μm at 2.22 eV, and at 2.58 eV all of them do, a spread of 0.37 eV. The first polarisation lies at 29° from c and the last at 48° from a, 90° apart.", "Up to 9 eV, the mean ε₂, smoothed by 0.1 eV, has a peak of 10 at 5.2 eV.", "The mean index rises by 0.1912 from 656 to 486 nm, for an Abbe number of 8.5, which doesn't count, since the crystal absorbs at or near those wavelengths.", "Sunlight (AM1.5G) offers 10.9 mA/cm² above the band gap of 2.19 eV, of which a film 500 nm thick on a mirror, with no reflection at its front, absorbs 8.8. With only the radiative loss of a perfect absorber with that gap, a film's efficiency would be 15.3%.", "Spin–orbit coupling, which is left out, narrows the least direct gap by 0.21 eV, and may move the onsets by as much. The absorption at 589 nm could then be much stronger."]}, "run_times": {"this_property": ["HSE06 single point with band energies (9 atoms, 36 k-points, bands at 4 k-points): 25 s on 16 vCPUs (Intel Xeon).", "r²SCAN+rVV10 single point with independent-particle optics (9 atoms, 60 k-points, 30-point k-mesh for the optics, 126 bands, k·p interpolation between the k-points): 90 s on 4 vCPUs (AMD EPYC).", "r²SCAN+rVV10 single point with independent-particle optics (9 atoms, 60 k-points, 1 k-point for the optics, 24 empty bands): 38 s on 4 vCPUs (AMD EPYC).", "Together these used 15 vCPU-minutes."]}}